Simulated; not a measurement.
{"formula": "CsK2ReO4", "space_group": "I-4", "property": "band gap", "method": {"name": "HSE06, without phonons or spin–orbit coupling, but for the values that name the coupling", "program": "dft", "known_error": "In our tests on 25 oxides of early transition metals to which it gave 2 to 4 eV, HSE06 missed the measured gap, mostly an edge of absorption, by 0.4 eV on average, and was usually too wide."}, "notes": ["The change that spin–orbit coupling makes to the gap is from HSE06 made self-consistent with it.", "Coordinates of k are in the reciprocal axes of the conventional cell."], "structure": {"cell": {"a": 6.317, "c": 8.345}, "sites": [["Cs", "2a", 0, 0, 0], ["K", "2b", 0, 0, 0.5], ["K", "2c", 0, 0.5, 0.25], ["Re", "2d", 0, 0.5, 0.75], ["O", "8g", 0.1766, 0.2821, 0.7004]], "relaxed_in": "r²SCAN", "starting_structure": "a calculated one from the Alexandria database"}, "values": {"band_gap_eV": 3.36, "gap_type": "indirect", "valence_top_at": "zone-boundary point k = (0.5, 0.5, 0.5)", "conduction_bottom_at": "zone-boundary point k = (0.5, 0, 0.5)", "least_direct_gap_eV": 3.43, "least_direct_gap_at": "zone-boundary point k = (0.5, 0, 0.5)", "band_gap_with_spin_orbit_eV": 3.34, "least_direct_gap_with_spin_orbit_eV": 3.43}, "ground_state": {"method": "r²SCAN", "program": "dft", "energy_above_hull_meV_per_atom": 28, "band_gap_eV": 2.39, "band_gap_with_spin_orbit_eV": 2.36, "magnetic_order": "none"}, "run_times": {"this_property": ["HSE06 single point with band energies, 2 runs (8 atoms): 9 s (4×4×4 k-mesh, bands at 1 k-point) and 12 s (3×3×3 k-mesh, bands at 3 k-points) on 16 vCPUs.", "HSE06+SOC single point with band energies (8 atoms, 3×3×3 k-mesh, bands at 3 k-points): 79 s on 16 vCPUs (Intel Xeon).", "Together these used 27 vCPU-minutes."]}}